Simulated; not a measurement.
{"formula": "MnPt3Cu", "space_group": "Cmcm", "property": "electric field gradients and quadrupole couplings", "method": {"name": "r²SCAN", "program": "dft", "known_error": "These runs use the DFT code's usual PAW data, as the ground state did."}, "notes": ["The gradients are for atoms at rest. Vzz is the tensor's principal value of largest size. A coupling is the size of eQVzz/h, for the isotope's tabulated quadrupole moment Q (Stone, IAEA, INDC(NDS)-0833, 2021). A site's number counts its element's sites in the structure's order.", "Spin–orbit coupling is left out, which can move the gradients at and beside Pt. In our tests it moved some heavy elements' by next to nothing, and Bi's in Bi₂Se₃ by over half.", "The gradients are those of the magnetic state, whose order, uneven filling of the orbitals or slight distortion can give a site a gradient or an asymmetry that the structure's symmetry forbids. Where it makes a site's atoms differ, the largest is given. An NQR line leaves out the hyperfine field of that order, which would split it.", "The remaining notes are on the crystal's structure and ground state.", "r²SCAN can give a metal moments that are too large, or that the real one lacks, and can choose the wrong order."], "caution": "Some of these results are doubtful; see the notes after them.", "structure": {"cell": {"a": 3.909, "b": 18.75, "c": 3.899}, "sites": [["Mn", "4c", 0, 0.1519, 0.25], ["Pt", "4c", 0, 0.5544, 0.25], ["Pt", "4c", 0, 0.7499, 0.25], ["Pt", "4c", 0, 0.9442, 0.25], ["Cu", "4c", 0, 0.3484, 0.25]], "relaxed_in": "r²SCAN", "starting_structure": "a calculated one from the Alexandria database"}, "values": {"sites": {"Mn": {"Vzz_1e21_V_per_m2": -1.74, "asymmetry": 0.18, "isotope": "55Mn", "quadrupole_coupling_size_MHz": 13.9, "highest_NQR_line_MHz": 4.13}, "Pt1": {"Vzz_1e21_V_per_m2": 3.07, "asymmetry": 0.17, "Vzz_axis": "along b"}, "Pt2": {"Vzz_1e21_V_per_m2": 11.6, "asymmetry": 0.01, "Vzz_axis": "along b"}, "Pt3": {"Vzz_1e21_V_per_m2": 2.87, "asymmetry": 0.55, "Vzz_axis": "along b"}, "Cu": {"Vzz_1e21_V_per_m2": -1.93, "asymmetry": 0.07, "isotope": "63Cu", "quadrupole_coupling_size_MHz": 10.3, "highest_NQR_line_MHz": 5.15}}}, "ground_state": {"method": "r²SCAN", "program": "dft", "energy_above_hull_meV_per_atom": 32, "magnetic_order": "antiferromagnetic"}, "notes_on_the_results": {"notes": ["At Pt3, a coarser mesh of k-points changes the gradient by 5%.", "By Löwdin's projections in the DFT code, Pt1's d orbitals hold 9.07 electrons, and dxy + dx²−y² − (dxz + dyz)/2 − dz² is −0.07, with z along the axis of Vzz; Pt2's d orbitals hold 9.13 electrons, and dxy + dx²−y² − (dxz + dyz)/2 − dz² is −0.10, with z along the axis of Vzz; Pt3's d orbitals hold 9.08 electrons, and dxy + dx²−y² − (dxz + dyz)/2 − dz² is −0.08, with z along the axis of Vzz. These counts move charge from anions to cations, so they compare only between sites with like neighbours, and to about 0.03 electron. A positive imbalance makes Vzz more positive, but uneven p orbitals, which aren't counted, often outweigh it.", "The gradient at Pt1, Pt2 and Pt3 is what is left of large parts that cancel.", "At Mn and Cu, a coarser mesh of k-points may change the gradient by up to a quarter, or by 0.04 × 10²¹ V/m² where it is small.", "We haven't compared a gradient at Pt1, Pt2 and Pt3 with measurement, so the known error doesn't cover it.", "The remaining notes are on the crystal's structure and ground state.", "A non-collinear magnetic order, of which none was calculated, is likely to be lower."]}, "run_times": {"this_property": ["r²SCAN single point with electric field gradients, 3 runs (20 atoms, 660 k-points, spin-polarised): 3.2 to 3.7 min each on 16 vCPUs (Intel Xeon), summing to 11 min.", "r²SCAN search for the lowest filling of the orbitals with electric field gradients (20 atoms, 660 k-points, spin-polarised): 2.2 min on 16 vCPUs (Intel Xeon).", "r²SCAN single point with electric field gradients on a coarser k-mesh as a check (20 atoms, 320 k-points, spin-polarised): 73 s on 16 vCPUs (Intel Xeon).", "r²SCAN single point (20 atoms, 320 k-points, spin-polarised): 1.7 min on 16 vCPUs (AMD EPYC).", "Together these used 4.2 vCPU-hours."]}}